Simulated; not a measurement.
{"formula": "CaAg2CrF8", "space_group": "P2/m", "property": "refractive index and optical absorption", "method": {"name": "r²SCAN+U by independent particles, moved to HSE06's gap, without excitons, local fields, phonons or spin–orbit coupling", "program": "dft", "known_error": "We have no test on magnets, and in our tests on 54 other crystals with direct gaps over 1.2 eV, it missed the refractive index measured below the gap by 3% on average."}, "notes": ["HSE06 can hold up moments and open a false gap in a compound that is really a metal, as many with one d electron or a mixed valence are.", "The onsets share the error of HSE06's gap. In our tests on 44 magnetic insulators of 3d metals, HSE06 missed the measured gap, mostly an edge of absorption, by 0.7 eV on average, and was usually too wide.", "Coordinates of k are in the reciprocal axes of the conventional cell.", "The remaining notes are on the crystal's structure and ground state.", "r²SCAN+U can choose the wrong magnetic order, or give one to a crystal that really has none."], "caution": "Some of these results are doubtful; see the notes after them.", "values": {"refractive_index_at_long_wavelengths": 2.42, "electronic_permittivity": 5.85, "refractive_index_at_589_nm": 1.25, "refractive_index_at_589_nm_by_polarisation": {"along b": 0.73, "at 47° from c": 1.29, "at 42° from a": 1.59}, "birefringence_at_long_wavelengths": 1.725, "birefringence_at_589_nm": 0.858, "abbe_number": null, "onset_of_direct_absorption_at_1_per_μm_eV": 0.8, "onset_above_band_gap_eV": 0.16, "onset_of_direct_absorption_at_10_per_μm_eV": 0.84, "direct_absorption_at_589_nm_per_μm": 0.16, "efficiency_of_an_ideal_solar_cell_0.5_μm_thick_by_direct_absorption_percent": 14.0}, "structure": {"cell": {"a": 4.779, "b": 6.753, "c": 5.305, "beta": 94.91}, "sites": [["Ag", "2i", 0, 0.2631, 0], ["Ca", "1g", 0.5, 0, 0.5], ["Cr", "1h", 0.5, 0.5, 0.5], ["F", "2m", 0.1119, 0, 0.237], ["F", "2n", 0.1605, 0.5, 0.2813], ["F", "4o", 0.3743, 0.2868, 0.7013]], "relaxed_in": "r²SCAN+U (U = 1 eV on Cr)", "starting_structure": "a calculated one from the Alexandria database"}, "ground_state": {"method": "r²SCAN+U", "program": "dft", "energy_above_hull_meV_per_atom": 48, "magnetic_order": "ferrimagnetic", "kind_of_order_is_decided_in_this_method": false}, "notes_on_the_results": {"notes": ["Every transition is moved up by 0.56 eV, which makes the least direct gap 0.80 eV, as in HSE06. The band gap in HSE06 is 0.64 eV, and without phonons nothing is absorbed between the two.", "The transition across r²SCAN+U's least direct gap, at the zone-boundary point k = (0, 0.5, 0), is weak: its Kane energy 2|p|²/m is 0.11 eV, as a mean over polarisations. No transition at that point up to 3.0 eV higher has a mean Kane energy of 1 eV. But absorption is strong just above that gap, so the transition across the least direct gap doesn't describe the edge.", "Some polarisation reaches 1 per μm at 0.80 eV, but from 2.95 to 3.61 eV none does, and only at 4.42 eV do they all. The first polarisation lies along b and the last at 28° from a, 90° apart. In between, the strongest absorption falls back to 0.00 per μm, at 3.22 eV.", "Up to 8 eV, the mean ε₂, smoothed by 0.1 eV, has 5 peaks, of which the lowest in energy and the most prominent are 11 at 1.0 eV, 1.1 at 4.2 eV, 0.60 at 6.0 eV and 0.65 at 6.6 eV.", "Light of 589 nm lies above the direct gap, so the index there is the real part of a complex one, which we haven't tested and which can change fast with the wavelength. The mean index rises by 0.5290 from 656 to 486 nm, for an Abbe number of 0.5, which doesn't count, since the crystal absorbs at or near those wavelengths.", "Sunlight (AM1.5G) offers 61.1 mA/cm² above the band gap of 0.64 eV, of which a film 500 nm thick on a mirror, with no reflection at its front, absorbs 42.5 by direct transitions. With only the radiative loss of a perfect absorber with that gap, a film's efficiency would be 14.0%. That is as uncertain as the absorption near the edge.", "The shift exceeds the gap that it corrects, so the strength of the absorption near the edge is uncertain. Where that absorption is strong, the index is uncertain too, even at long wavelengths. In a magnet one shift for all transitions is crude, and those within an ion's own shell, which colour many such crystals, are missing.", "A weaker band lies below the main absorption, and the onset at 1 per μm may be either's.", "The remaining notes are on the crystal's structure and ground state.", "The magnetic order is undecided, since the lowest states are too close to rank with confidence.", "The gap depends on the order: in r²SCAN+U and on the same k-points, another state, with opposed spins and no net moment, has a gap that is 0.10 eV wider.", "The crystal has moments on Ag, which has no U, and in our tests on such compounds so narrow a gap in r²SCAN+U was typically a seventh of HSE06's."]}, "run_times": {"this_property": ["HSE06 single point with band energies, 3 runs (12 atoms, 45 k-points, bands at 7 k-points, spin-polarised): 23 to 31 s each on 16 vCPUs (AMD EPYC), summing to 82 s.", "PBEsol+U single point, 2 runs (12 atoms, 20 k-points, spin-polarised): 8 s each on 4 vCPUs (AMD EPYC).", "PBEsol+U search for the lowest filling of the orbitals (12 atoms, 20 k-points, spin-polarised, light settings): 13 s on 4 vCPUs (AMD EPYC).", "r²SCAN+U single point with independent-particle optics (12 atoms, 240 k-points, 120-point k-mesh for the optics, 107 bands, k·p interpolation between the k-points, spin-polarised): 42 s on 16 vCPUs (AMD EPYC).", "r²SCAN+U single point with independent-particle optics (12 atoms, 240 k-points, 1 k-point for the optics, 25 empty bands, spin-polarised): 40 s on 16 vCPUs (AMD EPYC).", "Together these used 46 vCPU-minutes."]}}